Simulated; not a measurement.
{"formula": "ScCrO2Cl2", "space_group": "Pmm2", "property": "band gap", "method": {"name": "HSE06, without phonons or spin–orbit coupling", "program": "dft", "known_error": "In our tests on 44 magnetic insulators of 3d metals, HSE06 missed the measured gap, mostly an edge of absorption, by 0.7 eV on average, and was usually too wide."}, "notes": ["The least direct gap is taken within one spin.", "HSE06's band edges were sought on its k-mesh, at points where the ground state's bands lie at or near their edges, and where its own levels pointed to a narrower gap. So a place that symmetry doesn't fix is usually taken from those bands, and is only rough.", "Excitations within a partly filled d shell can absorb light far below this gap.", "Coordinates of k are in the reciprocal axes of the conventional cell.", "The remaining notes are on the crystal's structure and ground state.", "r²SCAN+U+rVV10 can choose the wrong magnetic order, or give one to a crystal that really has none."], "caution": "The crystal's structure or ground state is in some doubt; see the notes after the results.", "values": {"band_gap_eV": 3.55, "gap_type": "indirect", "valence_top_at": "Γ", "conduction_bottom_at": "near k = (0.25, 0.5, 0)", "least_direct_gap_eV": 3.74, "least_direct_gap_at": "Γ", "sizes_of_the_largest_moments_within_atomic_spheres_μB": {"Cr": 2.51}}, "structure": {"cell": {"a": 3.324, "b": 3.918, "c": 7.875}, "sites": [["Sc", "1a", 0, 0, 0], ["Cr", "1d", 0.5, 0.5, 0.2251], ["O", "1b", 0, 0.5, 0.072], ["O", "1c", 0.5, 0, 0.1668], ["Cl", "1b", 0, 0.5, 0.435], ["Cl", "1c", 0.5, 0, 0.7661]], "relaxed_in": "r²SCAN+U+rVV10 (U = 1 eV on Cr)", "starting_structure": "a calculated one from the Open Quantum Materials Database"}, "ground_state": {"method": "r²SCAN+U+rVV10", "program": "dft", "energy_above_hull_meV_per_atom": 53, "band_gap_eV": 2.21, "magnetic_order": "ferromagnetic", "kind_of_order_is_decided_in_this_method": false}, "notes_on_the_results": {"notes": ["Both edges belong to the majority spin.", "The remaining notes are on the crystal's structure and ground state.", "The magnetic order is undecided, since the lowest states are too close to rank with confidence.", "The gap depends on the order: in r²SCAN+U+rVV10 and on the same k-points, another state, with opposed spins and no net moment, has a gap that is 0.06 eV wider."]}, "run_times": {"this_property": ["HSE06 single point with band energies (6 atoms, 64 k-points, bands at 3 k-points, spin-polarised): 16 s on 16 vCPUs (Intel Xeon)."]}}